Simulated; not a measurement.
{"formula": "GaN", "space_group": "P6_3mc", "property": "a dopant's or impurity's charge states, levels and formation energy", "of": {"defect": "Al on Ga's site"}, "series": ["Guests on Ga's site in GaN (P6_3mc)", "Al on Ga's site in different crystals"], "results": {"r²SCAN": {"method": {"name": "r²SCAN supercell at one k-point, searched from several starting structures in PBEsol, corrected for its size, and set against HSE06's band edges, with the energies of the states that are stable or nearly so from a larger supercell of 140 atoms", "program": "VASP 6.6.1 for the supercells and the alignment of the band edges, and our DFT code for the host's permittivities, gap in HSE06 and competing phases, with our own scripts for the search, the relaxations and the size correction", "known_error": "As it's run here, against 16 measured levels of s and p elements on a site (12 in Si or Ge), this method was 0.09 eV off on average, or 7% of the gap (34% at worst), where guessing mid-gap is 31% off. That passed our mark. It gave no value for 2 more. The tests of the method as it's run here weren't blind: the calculation, and our rules for which values count, were refined after results on those cases had been seen, though nothing was fitted to them. Formation energies were checked only for 8 interstitial 3d metals in Si, and were 0.43 eV (16%) from measured ones on average, and mostly too low.", "formation_energies": "They are VASP's, all raised by 0.08 eV, which is our DFT code's difference from it on single points at a charge of 0, each with its own elements. That is because VASP's PAW files here are lighter."}, "values": {"host_band_gap_in_HSE06_eV": 3.21, "stable_charges": [0], "transition_levels": [], "formation_energy_with_fermi_level_at_valence_band_top_eV": {"0": 0.04}, "formation_energy_with_fermi_level_in_mid_gap_eV": 0.04, "growth_for_these_energies": {"favours_the_defect": "most", "chemical_potentials_from_elements_at_0_K_eV": {"Al": -1.96, "Ga": 0.0}, "in_equilibrium_with": ["solid AlN from the Materials Project"]}}, "bader_charges": {"method": "Bader's partition of r²SCAN's density in our DFT code, on VASP's structures and spins, in units of e. They are usually much smaller than formal charges.", "by_the_cell's_charge": {"0": {"guest": 2.5, "atom_that_it_replaces": 1.67, "nearest_neighbours": [{"element": "N", "count": 4, "mean_charge": -1.87, "in_the_perfect_crystal": -1.67}]}}}, "second_code": {"method": "Our DFT code repeated the stable states in r²SCAN as single points on VASP's structures and spins, with its own PAW files and its own energies of the elements. It then searched each for a lower electronic state, with the spin free and the atoms held. The structures, the band edges, any change in a larger supercell and any hydrogen-like estimate are taken from the first calculation, so those aren't checked.", "formation_energy_from_the_elements_in_mid_gap": {"VASP_eV": -2.0, "dft_eV": -1.92, "difference_as_percent": 3.9}, "search_by_charge": {"0": "It found no state more than 0.05 eV lower."}}}, "HSE06": {"method": {"name": "HSE06 supercell at one k-point, with the atoms relaxed from where r²SCAN left them after a search in PBEsol, and corrected for its size, with r²SCAN's changes of energy in a larger supercell of 140 atoms", "program": "Our DFT code, after the semilocal runs in VASP 6.6.1, with our own scripts for the search, the relaxations and the size correction", "known_error": "As it's run here, against 18 measured levels of s and p elements on a site (13 in Si or Ge), this method was 0.08 eV off on average, or 9% of the gap (36% at worst), and mostly too high, where guessing mid-gap is 32% off. That passed our mark. The tests of the method as it's run here weren't blind: the calculation, and our rules for which values count, were refined after results on those cases had been seen, though nothing was fitted to them."}, "values": {"host_band_gap_eV": 3.21, "stable_charges": [0], "transition_levels": []}}, "DD-RSH-CAM": {"method": {"name": "DD-RSH-CAM supercell at one k-point, with the atoms relaxed from where r²SCAN left them after a search in PBEsol, and corrected for its size, with r²SCAN's changes of energy in a larger supercell of 140 atoms", "program": "Our DFT code, after the semilocal runs in VASP 6.6.1, with our own scripts for the search, the relaxations and the size correction", "known_error": "As it's run here, against 16 measured levels of s and p elements on a site (13 in Si or Ge), this method was 0.10 eV off on average, or 10% of the gap (42% at worst), and mostly too high, where guessing mid-gap is 31% off. That passed our mark. It gave no value for 2 more. The tests of the method as it's run here weren't blind: the calculation, and our rules for which values count, were refined after results on those cases had been seen, though nothing was fitted to them."}, "values": {"host_band_gap_eV": 3.63, "stable_charges": [0], "transition_levels": []}}}, "agreement": "The functionals r²SCAN, HSE06 and DD-RSH-CAM agree that this defect stays neutral, with no donor or acceptor level. These results aren't independent: the hybrids start from r²SCAN's structures and spins, or from each other's, and try no other charge, and r²SCAN takes HSE06's band edges.", "formation_energy_from_the_elements_in_mid_gap": {"about": "The guest comes from its element at 0 K, and any atom that it replaces returns to its own, so no compound limits their chemical potentials. The Fermi level is in the middle of HSE06's gap, and each method has its own lowest charge there. The elements have r²SCAN's structures and magnetic orders in each method, but for weak moments and moves worth under 0.05 eV, and any change that r²SCAN found in a larger supercell is added in each. Unless it's noted otherwise, the r²SCAN and rev-vdW-DF2 values are VASP's, shifted by our DFT code's difference from it on single points in r²SCAN. The HSE06 value comes from the same code and supercells as its levels, with no dispersion forces. The rev-vdW-DF2 value comes from single points in VASP on r²SCAN's structures and spins, at each charge within 0.5 eV of the lowest in r²SCAN. HSE06's and rev-vdW-DF2's formation energies haven't been checked against measurements.", "r²SCAN": {"program": "VASP, shifted towards our DFT code", "charge": 0, "energy_eV": -1.92}, "HSE06": {"program": "our DFT code", "charge": 0, "energy_eV": -1.86, "by_charge_with_fermi_level_at_valence_band_top_eV": {"0": -1.86}}, "rev-vdW-DF2": {"program": "VASP, shifted towards our DFT code", "charge": 0, "energy_eV": -1.92}, "agreement": {"on_the_sign": "they agree", "spread_eV": 0.06, "spread_as_percent_of_the_mean_size": 3}}, "explaining_quantities": {"about": "These are for the first supercell, and the charges that came out stable, except those whose energy is only an estimate. Each functional relaxes from the last one's structure, and stops once it's predicted to gain under 8 meV more (16 in r²SCAN, after its first step), so distances may be a few hundredths of an Å off its own minimum, or still the last one's. One k-point can split bonds that should be equal, by as much as 6% for a soft centre in a narrow gap, and so a splitting of that size doesn't show a real distortion. A guest's move off its site may be false too. Orbitals are Kohn–Sham ones at the supercell's one k-point, which misses the band edges, and count from that functional's own valence-band top with no correction for the cell's charge, so they aren't transition levels. The nearest atoms needn't all be bonded.", "host_band_edges_on_r²SCAN's_structure_with_the_mean_potentials_aligned": {"r²SCAN": {"valence_band_top_eV": 0.0, "conduction_band_bottom_eV": 2.33}, "HSE06": {"valence_band_top_eV": -0.56, "conduction_band_bottom_eV": 2.65}}, "host_static_permittivity_in_r²SCAN_principal_values": [9.6, 9.6, 10.6], "r²SCAN": {"moments_and_shares": "within VASP's atomic spheres", "nearest_atoms_of_the_replaced_atom_Å": {"N": [1.95, 1.95, 1.95, 1.95]}, "by_charge": {"0": {"no_atom_moved_in_this_functional": true, "nearest_atoms_Å": {"N": [1.88, 1.88, 1.88, 1.89]}, "guest_off_its_site_Å": 0.01, "largest_move_of_a_host_atom_Å": 0.07, "the_cell's_moment_μB": 0, "highest_filled_orbital": {"eV": -0.16, "percent_on_the_guest": 0}, "lowest_empty_orbital": {"eV": 3.36, "percent_on_the_guest": 0}}}}, "HSE06": {"moments_and_shares": "Hirshfeld's and Voronoi's, in our DFT code", "nearest_atoms_of_the_replaced_atom_Å": {"N": [1.95, 1.95, 1.95, 1.95]}, "by_charge": {"0": {"nearest_atoms_Å": {"N": [1.9, 1.9, 1.9, 1.9]}, "guest_off_its_site_Å": 0.01, "largest_move_of_a_host_atom_Å": 0.05, "the_cell's_moment_μB": 0, "highest_filled_orbital": {"eV": -0.2, "percent_on_the_guest": 0}, "lowest_empty_orbital": {"eV": 4.26, "percent_on_the_guest": 1}}}}, "DD-RSH-CAM": {"moments_and_shares": "Hirshfeld's and Voronoi's, in our DFT code", "nearest_atoms_of_the_replaced_atom_Å": {"N": [1.95, 1.95, 1.95, 1.95]}, "by_charge": {"0": {"nearest_atoms_Å": {"N": [1.89, 1.89, 1.89, 1.9]}, "guest_off_its_site_Å": 0.01, "largest_move_of_a_host_atom_Å": 0.06, "the_cell's_moment_μB": 0, "highest_filled_orbital": {"eV": -0.21, "percent_on_the_guest": 0}, "lowest_empty_orbital": {"eV": 4.79, "percent_on_the_guest": 1}}}}}, "structure": {"host": {"relaxed_in": "r²SCAN", "relaxed_by": "our DFT code", "cell": {"a": 3.184, "c": 5.184}, "sites": [["Ga", "2b", "1/3", "2/3", 0], ["N", "2b", "1/3", "2/3", 0.3768]], "starting_structure": "a calculated one from the Materials Project"}, "defect_in_r²SCAN": {"supercell_vectors_Å": [[9.552, 0.0, 0.0], [4.776, 8.272, 0.0], [0.0, 0.0, 10.369]], "the_16_nearest_atoms_from_the_guest_by_charge_Å": {"0": [["N", -1.54, -0.89, -0.61], ["N", 0.01, 1.78, -0.61], ["N", 1.55, -0.89, -0.61], ["N", 0.0, 0.0, 1.89], ["Ga", 0.0, 1.83, -2.57], ["Ga", 1.58, -0.92, -2.57], ["Ga", -1.59, -0.92, -2.57], ["Ga", 1.58, -0.92, 2.58], ["Ga", 0.0, 1.82, 2.58], ["Ga", -1.58, -0.92, 2.58], ["Ga", -1.59, -2.75, 0.01], ["Ga", -3.17, 0.0, 0.01], ["Ga", 1.59, -2.75, 0.01], ["Ga", -1.58, 2.75, 0.01], ["Ga", 3.18, 0.0, 0.01], ["Ga", 1.59, 2.75, 0.01]]}}}, "notes": {"on all the methods": ["Charges from +2 to −2 were calculated, in a supercell of 72 atoms whose images lie 9.6 Å apart. There, at one mean-value k-point, away from Γ, VASP relaxed 22 defect structures with PBEsol, and then, with r²SCAN, the best at each charge that the defect held. A relaxation stops, often at its first step in the second functional, once it is predicted to gain under 4 meV more in the first or 8 meV in the second (16 after its first step), and that gain is counted. One that runs out of steps may have up to 50 meV left. The size correction (after Kumagai and Oba) uses a static permittivity of 9.6 to 10.6 by axis. Of the structures in PBEsol, 4 began from random distortions, at a charge of 0. Where PBEsol left other forms near the best there, the lowest few were relaxed in r²SCAN too. That stage found no clearly lower state that is counted.", "An electron that might trap itself beside it wasn't sought.", "Only the nearest neighbours are listed, so longer bonds may be left out.", "Every value leaves out spin–orbit coupling, which in r²SCAN hardly changes the host's gap.", "The host was relaxed with its symmetry kept. On a coarser k-mesh that both codes took, VASP's gap with the supercell's PAW files differs from our DFT code's in HSE06 by −0.009 eV (−0.3%), and in DD-RSH-CAM by −0.003 eV (−0.1%).", "DD-RSH-CAM's share of exact exchange comes from the electronic permittivity in r²SCAN, and wasn't made self-consistent. Fitted to the screening in the random-phase approximation on r²SCAN's bands, its inverse range is 1.44 Å⁻¹.", "The search can still miss a lower structure. In 91 settled defects of a random sample, twelve further random starting structures at each charge that they held lowered the least energy at some Fermi level by over 0.1 eV in 11, in r²SCAN's first supercell. The median of those falls was 0.4 eV (17% of the gap), and the largest 1.9 eV. Counting unstable charges too, 27 of 424 states fell by over 0.1 eV. This record's values include no such further random structures.", "To scale any error here, 0.1 eV is 3.1% of this crystal's gap in HSE06. The tests and other runs of ours that the methods' notes cite mostly used earlier builds of the programs."], "on r²SCAN": ["Aligned by the mean electrostatic potential, HSE06's valence-band top lies 0.56 eV below r²SCAN's, and its conduction-band bottom 0.32 eV above r²SCAN's, whose gap is 2.33 eV with the supercell's settings. Unless it is said below, a deep level stays put while those edges move, so its depth changes by that edge's shift.", "With r²SCAN, VASP also relaxed the states that are stable or nearly so in a larger supercell, of 140 atoms whose images lie 12.2 Å apart, and corrected them likewise. That changed their energies by 0.00 eV at 0. The results include those changes, while the structures are the first cell's. Any other charge takes the change of the nearest one that was repeated. Counting from the valence-band top, the first cell alone gave no level in the gap.", "The defect is neutral at every Fermi level, with no level in the gap.", "At a charge of 0, it has 4 N at 1.88 Å, where Ga had 4 N at 1.95 Å.", "With the Fermi level at the valence-band top, the formation energy is 2.58 eV at a charge of +2. By these runs that charge is never stable, and in a larger cell the defect may not keep it.", "N₂ is taken as no richer than at 1000 K and 1 bar, and all else is at 0 K.", "HSE06 often makes so wide a gap too narrow, by a few tenths of an eV or, in the widest, by over 2 eV, so levels may lie further from one edge or both than is given, and one just inside the true gap may be missed. The edges' error also passes into the formation energies of charged states, and of those with a shallow or localised carrier.", "The chemical potentials rest on energies at 0 K in r²SCAN, by our DFT code, of the elements, the host and any competing phases, each relaxed within its symmetry and searched for lower magnetic states in small cells. Those phases were picked from lists of known and predicted crystals by earlier calculations and learned potentials' estimates, so one may have been missed. Unmeasured cells that seem to be only the host with a little of the guest weren't counted.", "The formation energy depends only on the difference between the two chemical potentials, and other pairs may give the same."], "on HSE06": ["Our DFT code then relaxed the perfect cell and two of the defect's structures in HSE06, on the same lattice. The perfect cell's atoms hardly moved. The valence-band top and the gap of 3.21 eV are HSE06's by our DFT code for the crystal's own cell, whose atoms were relaxed likewise, but on a k-mesh and with its symmetry kept. That hardly changed the gap.", "At each structure's end our DFT code searched for a lower electronic state, with the net spin free. The atoms were held in that search, so it can miss a state that is lower only once they have moved. For the states that count it found none more than 0.03 eV lower.", "With r²SCAN, VASP also relaxed the states that are stable or nearly so in a larger supercell, of 140 atoms whose images lie 12.2 Å apart, and corrected them likewise. That changed their energies by 0.00 eV at 0. HSE06 wasn't run in that cell, and its energies at those charges are given the same changes. Any other charge takes the change of the nearest one that was repeated.", "The defect is neutral at every Fermi level, with no level found in the gap. No positive state was found to be stable in the gap. No negative state was found to be stable in the gap.", "Counting from the valence-band top, the study from r²SCAN's energies, in the same gap, has no level in the gap.", "At a charge of 0, it has 4 N at 1.90 Å, where Ga had 4 N at 1.95 Å.", "The defect's own relaxation in HSE06 gained 0.01 eV at +2 and 0.01 eV at 0.", "HSE06 often makes so wide a gap too narrow, by a few tenths of an eV or, in the widest, by over 2 eV, so levels may lie further from one edge or both than is given, and one just inside the true gap may be missed."], "on DD-RSH-CAM": ["Our DFT code then relaxed the perfect cell and two of the defect's structures in DD-RSH-CAM, on the same lattice. The perfect cell's atoms hardly moved. The valence-band top and the gap of 3.63 eV are DD-RSH-CAM's by our DFT code for the crystal's own cell, whose atoms were relaxed likewise, but on a k-mesh and with its symmetry kept. That hardly changed the gap. DD-RSH-CAM's share of exact exchange falls from 100% at short range to 18% at long range, which is the inverse of the crystal's electronic permittivity, and is half way between at 0.3 Å.", "At each structure's end our DFT code searched for a lower electronic state, with the net spin free. The atoms were held in that search, so it can miss a state that is lower only once they have moved. For the states that count it found none more than 0.03 eV lower.", "With r²SCAN, VASP also relaxed the states that are stable or nearly so in a larger supercell, of 140 atoms whose images lie 12.2 Å apart, and corrected them likewise. That changed their energies by 0.00 eV at 0. DD-RSH-CAM wasn't run in that cell, and its energies at those charges are given the same changes. Any other charge takes the change of the nearest one that was repeated.", "The defect is neutral at every Fermi level, with no level found in the gap. No positive state was found to be stable in the gap. No negative state was found to be stable in the gap.", "Counting from the valence-band top, the study from r²SCAN's energies, in HSE06's gap of 3.2 eV, has no level in the gap.", "At a charge of 0, it has 4 N at 1.90 Å, where Ga had 4 N at 1.95 Å.", "The defect's own relaxation in DD-RSH-CAM gained 0.01 eV at +2 and 0.01 eV at 0."]}, "run_times": ["HSE06 single point, with a search for lower states, in our DFT code (72 atoms): 183 s on 8 vCPUs (AMD EPYC).", "HSE06 relaxation, with a search for lower states, in our DFT code (72 atoms): 93 s on 8 vCPUs (AMD EPYC).", "HSE06 band edges of the host in our DFT code (4 atoms): 6 s on 16 vCPUs (AMD EPYC).", "HSE06 relaxation of the host's own cell in our DFT code (4 atoms): 14 s on 8 vCPUs (Intel Xeon).", "HSE06 band edges of the host in our DFT code (4 atoms): 13 s on 8 vCPUs (AMD EPYC).", "HSE06 relaxation, with a search for lower states, in our DFT code, 2 runs (72 atoms): 18 to 19 s each on one H200.", "DD-RSH-CAM single point, with a search for lower states, in our DFT code (72 atoms): 326 s on 8 vCPUs (AMD EPYC).", "DD-RSH-CAM relaxation, with a search for lower states, in our DFT code (72 atoms): 157 s on 8 vCPUs (AMD EPYC).", "DD-RSH-CAM band edges of the host in our DFT code (4 atoms): 7 s on 16 vCPUs (AMD EPYC).", "DD-RSH-CAM relaxation of the host's own cell in our DFT code (4 atoms): 15 s on 8 vCPUs (AMD EPYC).", "DD-RSH-CAM band edges of the host in our DFT code (4 atoms): 21 s on 8 vCPUs (Intel Xeon).", "DD-RSH-CAM relaxation, with a search for lower states, in our DFT code, 2 runs (72 atoms): 29 to 34 s each on one H200.", "HSE06 single point of a reference in our DFT code, 2 runs (1 to 4 atoms): 12 to 38 s each on 8 vCPUs (AMD EPYC).", "r²SCAN single point, with a search for lower states, in our DFT code, 2 runs (72 atoms): 39 to 43 s each on 8 vCPUs (AMD EPYC).", "r²SCAN single point of a reference in our DFT code, 2 runs (1 to 4 atoms): 3 to 4 s each on 8 vCPUs (AMD EPYC)."]}